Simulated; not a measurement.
{"formula": "InSbS4", "space_group": "P2/m", "property": "band gap", "method": {"name": "HSE06, without phonons or spin–orbit coupling, but for the values that name the coupling", "program": "dft", "known_error": "In our tests on 150 semiconductors to which it gave 1 to 4 eV, HSE06 missed the measured gap by 0.3 eV on average, and was up to about 1 eV too narrow in ionic ones."}, "notes": ["HSE06's band edges were sought on its k-mesh, at points where the ground state's bands lie at or near their edges, and where its own levels pointed to a narrower gap. So a place that symmetry doesn't fix is usually taken from those bands, and is only rough.", "The change that spin–orbit coupling makes to the gap is from HSE06 made self-consistent with it.", "Coordinates of k are in the reciprocal axes of the conventional cell."], "values": {"band_gap_eV": 1.12, "gap_type": "indirect", "valence_top_at": "zone-boundary point k = (0.5, 0, 0)", "conduction_bottom_at": "near k = (0.46, 0.5, −0.38)", "least_direct_gap_eV": 1.49, "least_direct_gap_at": "Γ", "band_gap_with_spin_orbit_eV": 1.12, "least_direct_gap_with_spin_orbit_eV": 1.49}, "structure": {"cell": {"a": 6.381, "b": 3.666, "c": 5.909, "beta": 89.8}, "sites": [["In", "1a", 0, 0, 0], ["Sb", "1e", 0.5, 0.5, 0], ["S", "2m", 0.3423, 0, 0.251], ["S", "2n", 0.1817, 0.5, 0.7544]], "relaxed_in": "r²SCAN+rVV10", "starting_structure": "a calculated one from the Alexandria database"}, "ground_state": {"method": "r²SCAN+rVV10", "program": "dft", "energy_above_hull_meV_per_atom": 66, "band_gap_eV": 0.56, "band_gap_with_spin_orbit_eV": 0.57, "magnetic_order": "none"}, "run_times": {"this_property": ["HSE06 single point with band energies, 2 runs (6 atoms): 6 s (45 k-points, bands at 2 k-points) and 13 s (108 k-points, bands at 11 k-points) on 16 vCPUs (AMD EPYC).", "HSE06+SOC single point with band energies (6 atoms, 45 k-points, bands at 2 k-points): 28 s on 16 vCPUs (AMD EPYC 9R45).", "Together these used 13 vCPU-minutes."]}}